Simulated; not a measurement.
{"formula": "WPd6Ga", "space_group": "P4/mmm", "property": "plasma frequency and Fermi velocity", "method": {"name": "r²SCAN", "program": "The DFT code and BoltzTraP2 26.3.1", "known_error": "In our tests on 28 metals, its plasma frequencies missed the measured ones by 13% in the median and were mostly too high, most of all in the magnets Fe and FeSn, at 1.7 and 2.6 times the measured."}, "notes": ["BoltzTraP2 interpolated the bands from 405 irreducible k-points. The sums over the Fermi surface are at 300 K, without spin–orbit coupling. The plasma frequency is Drude's, unscreened. All electrons are taken to have one mean free path λ, which isn't calculated. Correlations that make electrons heavier are left out.", "These are the figures of the magnetic order that is given, and can change much with that order."], "caution": "The crystal's structure or ground state is in some doubt; see the notes after the results.", "values": {"plasma_frequency_eV": 3.17, "rms_fermi_velocity_1e5_m_per_s": 3.36, "resistivity_times_mean_free_path_1e-16_ohm_m2": 18.7, "lowest_plasma_frequency_eV": 2.55, "highest_plasma_frequency_eV": 3.44, "resistivity_times_mean_free_path_along_best_axis_1e-16_ohm_m2": 15.5, "resistivity_times_mean_free_path_along_worst_axis_1e-16_ohm_m2": 32.1, "spin_polarisation_of_current_percent": 30}, "structure": {"cell": {"a": 3.886, "c": 7.825}, "sites": [["W", "1a", 0, 0, 0], ["Pd", "1c", 0.5, 0.5, 0], ["Pd", "1d", 0.5, 0.5, 0.5], ["Pd", "4i", 0, 0.5, 0.2444], ["Ga", "1b", 0, 0, 0.5]], "relaxed_in": "r²SCAN", "starting_structure": "a calculated one from the Alexandria database"}, "ground_state": {"method": "r²SCAN", "program": "dft", "energy_above_hull_meV_per_atom": 69, "magnetic_order": "ferromagnetic", "kind_of_order_is_decided_in_this_method": false}, "notes_on_the_results": {"notes": ["The plasma frequency is 3.44 eV in the ab plane and 2.55 along c, with a root mean square of 3.17.", "The resistivity times λ is 15.5 × 10⁻¹⁶ Ω m² in the ab plane and 32.1 along c, with a harmonic mean of 18.7.", "The mean plasma frequency is 2.55 eV for the majority spin and 1.88 eV for the minority spin, which add in squares. In these sums the two spins have 0.34 and 0.16 states per eV and atom, with root-mean-square velocities of 3.29 and 3.49 × 10⁵ m/s. With one relaxation time, the current's spin polarisation is 30%, in favour of the majority spin.", "The remaining notes are on the crystal's structure and ground state.", "The magnetic order is undecided, since the lowest states are too close to rank with confidence. DFT often gives a metal weak moments that the real one lacks, so this one's may not be real.", "The moments vanish in a run with spin–orbit coupling, so the magnetic order that is given may exist only without it."]}, "run_times": {"this_property": ["r²SCAN single point with band energies, 5 runs (8 atoms, 784 k-points, spin-polarised): from 11 s (bands at 72 k-points) to 36 s (bands at 320 k-points) on 16 vCPUs (AMD EPYC), summing to 1.9 min.", "BoltzTraP2, band interpolation and Boltzmann transport, 3 runs (8 atoms, 9 bands): from 5 s (72 irreducible k-points) to 6 s (405 irreducible k-points) on 4 vCPUs (AMD EPYC), summing to 17 s.", "Together these used 32 vCPU-minutes."]}}